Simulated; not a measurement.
{"formula": "BiInO3", "space_group": "Pcca", "property": "Seebeck coefficient against doping and temperature", "of": {"carriers": "holes"}, "method": {"name": "Boltzmann equation at a constant relaxation time, on HSE06's bands with spin–orbit coupling, as our own script fitted them to its levels and r²SCAN's", "program": "The DFT code and BoltzTraP2 26.3.1", "known_error": "In our only tests with gaps over 1 eV in r²SCAN, on three oxides and TiCoSb, whose gaps reach 2.2 eV, it fell short of all 14 measured coefficients, typically by a third. Our checks add no k-points between the lines that a note describes, so a value can occasionally be off by several times what they show, above all where many bands cross near an edge, as in a supercell."}, "notes": ["Each mass is that of one parabolic band with as many holes and the same conductivity or Seebeck coefficient.", "The values without an axis are for grains of all orientations side by side.", "While one sign of carrier conducts, the coefficient depends on how the relaxation time changes with energy, and not on its length. The second set of values has scattering in proportion to the density of states, which in doped crystals missed measurements by more, nearly always falling short, and sometimes had the wrong sign.", "Doping only moves the Fermi level in the static crystal's bands, which is crude at 10²¹ per cm³. Phonon drag and polarons are left out, and whether the crystal can be so doped or so heated isn't calculated.", "The remaining notes are on the crystal's structure and ground state.", "The gap of an oxide of Zn, Cd, In or tetravalent Sn in r²SCAN is often half the real one.", "With spin–orbit coupling a gap in r²SCAN is usually too narrow, so it needn't be nearer the real one than the gap without."], "caution": "Some of these results are doubtful; see the notes after them.", "values": {"net_doping_per_cm3": [1e+18, 1e+19, 1e+20, 1e+21], "seebeck_coefficient_microvolt_per_K": {"300 K": [677, 480, 295, 137], "600 K": [775, 577, 380, 187], "900 K": [809, 610, 412, 214]}, "seebeck_coefficient_with_scattering_by_density_of_states_microvolt_per_K": {"300 K": [543, 346, 165, 83], "600 K": [699, 502, 309, 153], "900 K": [769, 570, 374, 191]}, "seebeck_coefficient_by_axis_microvolt_per_K": {"a": {"300 K": [681, 484, 298, 141], "600 K": [778, 580, 382, 188], "900 K": [809, 610, 412, 213]}, "b": {"300 K": [684, 487, 299, 133], "600 K": [774, 576, 378, 184], "900 K": [808, 610, 412, 214]}, "c": {"300 K": [635, 438, 256, 118], "600 K": [759, 561, 365, 182], "900 K": [808, 610, 412, 219]}}, "conductivity_over_relaxation_time_1e18_per_ohm_m_s": {"300 K": [0.013, 0.13, 1.2, 11], "600 K": [0.01, 0.1, 1.0, 9.4], "900 K": [0.0088, 0.088, 0.87, 8.3]}, "conductivity_over_relaxation_time_by_axis_1e18_per_ohm_m_s": {"a": {"300 K": [0.023, 0.23, 2.3, 20], "600 K": [0.019, 0.19, 1.9, 18], "900 K": [0.016, 0.16, 1.6, 16]}, "b": {"300 K": [0.012, 0.12, 1.2, 10], "600 K": [0.0094, 0.094, 0.93, 8.7], "900 K": [0.008, 0.08, 0.8, 7.6]}, "c": {"300 K": [0.0037, 0.037, 0.34, 2.3], "600 K": [0.0023, 0.023, 0.22, 2.0], "900 K": [0.0019, 0.019, 0.19, 1.8]}}, "fermi_level_below_the_valence_band_top_eV": {"300 K": [-0.12, -0.06, 0.0, 0.08], "600 K": [-0.33, -0.21, -0.09, 0.05], "900 K": [-0.55, -0.37, -0.19, 0.0]}, "conductivity_mass_in_electron_masses": {"300 K": [2.2, 2.2, 2.3, 2.6], "600 K": [2.8, 2.8, 2.8, 3.0], "900 K": [3.2, 3.2, 3.2, 3.4]}, "seebeck_mass_in_electron_masses": {"300 K": [4.2, 4.2, 4.5, 5.4], "600 K": [4.4, 4.4, 4.4, 4.3], "900 K": [3.8, 3.8, 3.8, 3.6]}, "highest_power_factor_over_relaxation_time_1e10_W_per_m_K2_s": {"300 K": 21, "600 K": 33, "900 K": 38}, "doping_at_that_power_factor_per_cm3": {"300 K": 9e+20, "600 K": 1e+21, "900 K": 1e+21}, "seebeck_coefficient_at_that_power_factor_microvolt_per_K": {"300 K": 148, "600 K": 187, "900 K": 214}, "gap_of_these_bands_eV": 2.42}, "structure": {"cell": {"a": 5.505, "b": 5.458, "c": 10.388}, "sites": [["Bi", "4d", 0.25, 0, 0.1107], ["In", "4e", 0.25, 0.5, 0.3727], ["O", "4c", 0, 0.3342, 0.25], ["O", "8f", 0.059, 0.2286, 0.9669]], "relaxed_in": "r²SCAN", "starting_structure": "a calculated one from the Alexandria database"}, "ground_state": {"method": "r²SCAN", "program": "dft", "energy_above_hull_meV_per_atom": 70, "magnetic_order": "none"}, "notes_on_the_results": {"notes": ["The bands are r²SCAN's, corrected by a fit to HSE06's own levels at 38 k-points. Near the edges the fit misses a point that is left out of it by about 3 meV, on average.", "The bands have a gap of 2.42 eV, against a gap of 1.74 eV in r²SCAN with spin–orbit coupling.", "Within 0.3 eV of their top, the valence bands have maxima at the zone-boundary point k = (0, 0.5, 0) (one valley), at a point near k = (0.4, 0, 0) (2 valleys, 0.04 eV lower), at the zone-boundary point k = (0, 0.5, 0) (one valley, 0.06 eV lower), at a point near k = (0.33, 0.06, 0.5) (2 valleys, 0.22 eV lower) and further off at other points. Here k is in the reciprocal axes of the conventional cell. Valleys with a barrier of under 15 meV between them count as one. Where two bands cross, the interpolation can make the crossing look like a valley.", "The sums count the calculated bands' states within 1.2 eV of the band edges, with BoltzTraP2's limit on the Fermi function's argument (fd._FD_XMAX) set to 60. For the second set, our script finds the mean squared velocity at each energy in bins of 0.005 meV, on up to eight randomly shifted k-meshes.", "BoltzTraP2 interpolated the bands from 365 k-points that symmetry leaves distinct, and misses further points near the edges by about 1 meV. The crystal's lattice planes lie up to 10.4 Å apart, so each k-point near a band edge was put on a line of 12 across the zone, at right angles to those planes. As a check, the sums were repeated with lines of half as many, and with a Fourier series that is smoother from one line to the next, each time with other random shifts. That changes the given tables of Seebeck coefficients and conductivities by 4% or less, with a coefficient's size taken as at least 86 μV/K and at most 500.", "The highest power factor is sought among the dopings of 10¹⁷ to 10²¹ per cm³ that give the coefficient the carriers' own sign, and leave the Fermi level within 0.5 eV of the gap. At 600 and 900 K it is still rising at one of those limits.", "The remaining notes are on the crystal's structure and ground state.", "Another structure of this formula, one from the Materials Project in space group Pna2_1, lies 42 meV per atom below the crystal."]}, "run_times": {"this_property": ["r²SCAN+SOC single point with band energies, 5 runs (20 atoms, 36 k-points): from 19 s (bands at 8 k-points) to 58 s (bands at 36 k-points) on 16 vCPUs (Intel Xeon), summing to 3.4 min.", "Gaussian-process model of a hybrid's correction to the bands, 3 runs: 2 to 3 s each on 4 vCPUs (Intel Xeon), summing to 7 s.", "HSE06+SOC single point with band energies, 4 runs (20 atoms, 18 k-points, light settings): from 99 s (bands at 6 k-points) to 2.1 min (bands at 9 k-points) on 32 vCPUs (Intel Xeon), summing to 7.4 min.", "r²SCAN+SOC single point with band energies, 3 runs (20 atoms, 36 k-points): from 61 s (bands at 70 k-points) to 2.2 min (bands at 71 k-points) on 16 vCPUs (Intel Xeon), summing to 4.5 min.", "BoltzTraP2, band interpolation and Boltzmann transport, 3 runs (20 atoms, 6 bands): from 10 s to 11 s (both of those: 365 irreducible k-points) on 4 vCPUs (AMD EPYC), summing to 31 s.", "BoltzTraP2, band interpolation and search for valleys (20 atoms, 6 bands, 159 irreducible k-points): 5 s on 4 vCPUs (AMD EPYC).", "Together these used 6.1 vCPU-hours."]}}